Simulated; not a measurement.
{"formula": "BaAgSb", "space_group": "I4_1md", "property": "Mössbauer parameters", "of": {"nucleus": "121Sb"}, "method": {"name": "r²SCAN+rVV10", "program": "dft", "known_error": "In our tests its isomer shifts missed 16 measured ones by 0.5 mm/s on average, and its quadrupole couplings missed 83 measured ones of various elements, three of them Sb's, by 10% in the median."}, "notes": ["The parameters are for atoms at rest. Velocities are for the γ ray of 37.13 keV. The coupling is eQVzz, for the ground level's tabulated quadrupole moment Q of −543 mb (Stone, IAEA, INDC(NDS)-0833, 2021).", "The isomer shift is against InSb, from the density at the nucleus by a straight line that is fitted to the measured shifts of 16 sites. In our tests that line put InSb itself at +0.47 mm/s, and not at zero. How well it ranks similar crystals hasn't been tested.", "Spin–orbit coupling is left out, which can move the gradients at and beside Sb. In our tests it moved some heavy elements' by next to nothing, and Bi's in Bi₂Se₃ by over half."], "caution": "The crystal's structure or ground state is in some doubt; see the notes after the results.", "structure": {"cell": {"a": 4.76, "c": 16.672}, "sites": [["Ba", "4a", 0, 0, 0], ["Ag", "4a", 0, 0, 0.4163], ["Sb", "4a", 0, 0, 0.5827]], "relaxed_in": "r²SCAN+rVV10", "starting_structure": "a calculated one from the Alexandria database"}, "values": {"sites": {"Sb": {"isomer_shift_mm_per_s": 1.45, "quadrupole_coupling_mm_per_s": 7.24, "Vzz_1e21_V_per_m2": -16.5, "asymmetry": 0.12, "Vzz_axis": "at right angles to c"}}}, "ground_state": {"method": "r²SCAN+rVV10", "program": "dft", "energy_above_hull_meV_per_atom": 48, "magnetic_order": "none"}, "notes_on_the_results": {"notes": ["By Löwdin's projections, Sb's valence shell holds 1.57 s and 4.05 p electrons, of which the p orbital along the axis of Vzz holds 1.43 electrons, and the two across it 1.31 each on average. These counts move charge from anions to cations, so they compare only between sites with like neighbours, and to about 0.03 electron. In our tests an imbalance of under 0.2 electron followed the gradient poorly. In a few test crystals an s electron was worth about −19 mm/s of shift, and a p electron +1.", "The remaining notes are on the crystal's structure and ground state.", "The crystal lies 48 meV per atom above another structure of this formula, one from the Materials Project in space group P6_3/mmc.", "In r²SCAN+rVV10, a gap as narrow as this crystal's is often half the real one, or less."]}, "run_times": {"this_property": ["r²SCAN+rVV10 single point with electric field gradients (6 atoms, 243 k-points): 32 s on 4 vCPUs (Intel Xeon).", "r²SCAN+rVV10 single point (6 atoms, 243 k-points): 33 s on 4 vCPUs (Intel Xeon).", "Together these used 4.3 vCPU-minutes."]}}